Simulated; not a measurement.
{"formula": "CsTiBr3", "space_group": "C2/m", "property": "lattice thermal conductivity", "of": {"temperature_K": 300}, "method": {"name": "the phonons' Boltzmann equation with three-phonon, four-phonon and isotope scattering but none by spins, and wave-like tunnelling between branches, on forces from r²SCAN+U+rVV10", "program": "The DFT code, phono3py 4.13 and FourPhonon 1.3, with our own scripts for the force constants", "known_error": "In our test of r²SCAN near 300 K on 7 crystals with such strongly damped phonons, it was typically a factor of 1.4 from the measured value, and mostly too low. None of those was a metal or a magnet, or held hydrogen."}, "notes": ["The conductivity is a mean over directions, for the perfect lattice as it is at 0 K, whether or not that survives to this temperature.", "The force constants were fitted to the forces in 70 randomly displaced supercells, with Born charges found by perturbation theory with PBEsol+U, on the crystal as relaxed in that, with a U of 4 eV on Ti.", "The strongest bonds set the cubic forces' share, which says little of a loosely held atom.", "The carriers' medians are weighted by the heat that each mode carries, and that of the free path needn't be the product of the other two. These medians follow whichever modes still carry the heat, so more scattering can raise them.", "The carriers' speed along a direction is only its part that way, and the figures that name no direction are of the mean.", "Branches are counted from the lowest at each wavevector.", "The phonons' mesh has 990 wavevectors, and a listed mode's share of the heat is that of all its equivalent wavevectors together. The modes nearest Γ also stand for the longer waves that the mesh misses, so their shares, and those of the lowest frequencies, depend on the mesh. The four-phonon rates are sampled at random, so the lifetime and share of a mode that is scattered mostly that way can be far off.", "Tunnelling between branches is in the conductivity, and is left out of the shares of the heat and of the medians.", "An element's sites are numbered in the order in which the structure lists them.", "The heat capacity and the diffusivity too are the vibrations' alone.", "Wavevectors q are in the reciprocal axes of the conventional cell.", "The remaining notes are on the crystal's structure and ground state.", "The crystal's structure is within 0.1 Å of space group P6_3/mmc.", "In our tests on five chlorides and bromides, the gap in r²SCAN with a U was up to 1.5 eV too narrow.", "r²SCAN+U+rVV10 can choose the wrong magnetic order, or give one to a crystal that really has none.", "With a U, an order of the d orbitals can distort a crystal far more than it really does."], "caution": "Some of these results are doubtful; see the notes after them.", "structure": {"cell": {"a": 13.143, "b": 7.563, "c": 6.491, "beta": 90.43}, "sites": [["Cs", "4i", 0.3331, 0, 0.2499], ["Ti", "2a", 0, 0, 0], ["Ti", "2c", 0, 0, 0.5], ["Br", "4i", 0.165, 0, 0.7528], ["Br", "8j", 0.0818, 0.2482, 0.2539]], "relaxed_in": "r²SCAN+U+rVV10 (U = 1.4 eV on Ti)", "starting_structure": "a measured one from the Crystallography Open Database"}, "values": {"conductivity_W_per_m_K": 0.84, "conductivity_by_axis_W_per_m_K": {"a": 0.44, "b": 0.47, "c": 1.6}, "isotopically_pure_conductivity_W_per_m_K": 0.85, "conductivity_in_100_nm_grains_W_per_m_K": 0.77, "conductivity_by_axis_within_one_100_nm_grain_W_per_m_K": {"a": 0.39, "b": 0.41, "c": 1.5}, "frequency_below_which_heat_is_carried_in_100_nm_grains_cm-1": {"50%": 60, "90%": 209}, "percent_of_heat_by_the_lowest_three_branches_in_100_nm_grains": 37, "lattice_thermal_diffusivity_mm2_per_s": 0.67, "isochoric_heat_capacity_MJ_per_m3_K": 1.25, "heat_carriers": {"median_free_path_nm": 3.7, "median_speed_km_per_s": 1.4, "median_lifetime_ps": 2.3, "percent_of_heat_capacity_that_carries_half_the_heat": 5.6}, "heat_carriers_along_the_best_direction": {"median_speed_km_per_s": 1.2, "median_lifetime_ps": 2.0, "percent_of_heat_capacity_that_carries_half_the_heat": 6.1}, "heat_carriers_along_the_worst_direction": {"median_speed_km_per_s": 1.2, "median_lifetime_ps": 4.8, "percent_of_heat_capacity_that_carries_half_the_heat": 0.65}, "frequency_below_which_heat_is_carried_cm-1": {"50%": 51, "90%": 207}, "percent_of_heat_by_frequency_cm-1": {"0 to 25": 28, "25 to 50": 20, "50 to 75": 16, "75 to 100": 10, "100 to 125": 9, "125 to 150": 3, "150 to 175": 0, "175 to 200": 1, "200 to 225": 9, "over 225": 4}, "percent_of_heat_by_branch": {"1": 14, "2": 15, "3": 13, "4": 2, "5": 2, "6": 4, "7 to 30": 51}, "modes_that_carry_the_most_heat": [{"branch": 3, "at": "q = (0, 1/9, 0)", "equivalent_wavevectors": 2, "frequency_cm-1": 14, "speed_km_per_s": 2.8, "lifetime_ps": 26, "percent_of_heat": 1.3}, {"branch": 3, "at": "q = (0, 0, 1/11)", "equivalent_wavevectors": 2, "frequency_cm-1": 14, "speed_km_per_s": 3.0, "lifetime_ps": 22, "percent_of_heat": 1.2}, {"branch": 3, "at": "q = (1/5, 0, 0)", "equivalent_wavevectors": 2, "frequency_cm-1": 14, "speed_km_per_s": 2.8, "lifetime_ps": 22, "percent_of_heat": 1.2}, {"branch": 3, "at": "q = (1/5, 1/9, 0)", "equivalent_wavevectors": 4, "frequency_cm-1": 19, "speed_km_per_s": 2.7, "lifetime_ps": 12, "percent_of_heat": 1.0}, {"branch": 2, "at": "q = (0, 1/9, 1/11)", "equivalent_wavevectors": 4, "frequency_cm-1": 12, "speed_km_per_s": 1.8, "lifetime_ps": 23, "percent_of_heat": 0.8}, {"branch": 3, "at": "q = (0, 1/9, 1/11)", "equivalent_wavevectors": 4, "frequency_cm-1": 16, "speed_km_per_s": 2.4, "lifetime_ps": 12, "percent_of_heat": 0.8}, {"branch": 2, "at": "q = (0, 1/9, 0)", "equivalent_wavevectors": 2, "frequency_cm-1": 8, "speed_km_per_s": 1.6, "lifetime_ps": 47, "percent_of_heat": 0.8}, {"branch": 2, "at": "q = (1/5, 1/9, −1/11)", "equivalent_wavevectors": 4, "frequency_cm-1": 14, "speed_km_per_s": 2.2, "lifetime_ps": 15, "percent_of_heat": 0.7}], "heat_capacity_weighted_anharmonic_linewidth_percent_of_frequency": 4.2, "cubic_forces_at_classical_thermal_displacements_percent_of_harmonic": 25, "four_phonon_percent_of_heat_carrying_phonons_scattering": 22, "tunnelling_percent_of_conductivity": 14}, "ground_state": {"method": "r²SCAN+U+rVV10", "program": "dft", "energy_above_hull_meV_per_atom": 0, "magnetic_order": "antiferromagnetic", "kind_of_order_is_decided_in_this_method": false}, "notes_on_the_results": {"notes": ["Those differ slightly, which adds to the error of any difference between the runs, and can by itself fail a check.", "The forces are those of the antiferromagnetic state that was calculated, at 0 K. Its spins or orbitals then have less symmetry than the crystal, so the fit averages the force constants over their domains, and misses the harmonic forces by 1.9%. Heat that the spins carry is left out, and so is their scattering of phonons. That scattering would lower the lattice's part, above all where the spins are disordered. In our test at 300 K, MnF₂, MnO and MnTe, and NiO and Fe₂O₃ with a U, came out at 0.7 to 1.4 times their measured conductivities, but Cr₂O₃ at 3.4 times.", "The conductivity would be 30% higher without four-phonon scattering, and unchanged in the relaxation-time approximation.", "Our own correction for the longest sound waves, which phono3py's mesh samples poorly, gives 5% of the conductivity.", "The grains' walls are taken to scatter every phonon. The conductivity in grains includes 0.11 W/(m K) of tunnelling, which was calculated again with the walls' scattering added to the modes' widths. The values by axis within one grain include tunnelling.", "Tunnelling isn't calculated again for the mean values without four-phonon scattering and with one isotope of each element, but is held at 0.11 W/(m K).", "By the fitted force constants, the lowest optical mode at Γ is 38 cm⁻¹, moving the atoms mostly along c, with 100% of its kinetic energy on Cs; and the lowest mode of the waves that double the cell, at q = (1/2, 1/2, 0), is 16 cm⁻¹, moving the atoms mostly along c, with 79% of its kinetic energy on Br (52% on Br2 and 26% on Br1) and 16% on Ti. Under 40 cm⁻¹ the fit can be off by tens of cm⁻¹, and can hide a weak instability. A mode can be low because its atoms are heavy, so these shares needn't show which atom is held most loosely.", "At 300 K its phonons are strongly damped. Heat then also shifts their frequencies, which is left out, and can change the value by a third or more.", "A separate calculation of its harmonic spectrum, by frozen waves, found no imaginary mode at its own wavevectors.", "The remaining notes are on the crystal's structure and ground state.", "The crystal's relaxation began in space group P6_3/mmc with 10 atoms in the primitive cell, and didn't keep that symmetry.", "The magnetic order is undecided, since the lowest states are too close to rank with confidence.", "The gap depends on the order: in r²SCAN+U+rVV10 and on the same k-points, another state, with a net moment of 2.0 μB per formula unit, has a gap that is 0.12 eV narrower."]}, "run_times": {"this_property": ["Drawing of randomly displaced supercells: 2 s on 4 vCPUs (AMD EPYC).", "r²SCAN+U+rVV10 single point, 60 runs (spin-polarised): from 2.6 min (60 atoms, 6 k-points) to 18 min (100 atoms, 6 k-points) on 16 vCPUs, summing to 7.5 h.", "r²SCAN+U+rVV10 single point, with its SCF unconverged, 13 runs (spin-polarised): from 17 min (80 atoms, 3 k-points) to 69 min (100 atoms, 6 k-points) on 16 vCPUs (AMD EPYC), summing to 7.8 h.", "r²SCAN+U+rVV10 single point, 12 runs (spin-polarised): from 34 min (60 atoms, 2×2×2 k-mesh) to 2.3 h (100 atoms, 4 k-points) on 32 vCPUs, summing to 13 h.", "r²SCAN+U+rVV10 single point, 2 runs (spin-polarised): 44 min (60 atoms, 6 k-points) and 87 min (80 atoms, 3 k-points) on 16 vCPUs (AMD EPYC).", "PBEsol+U single point, 4 runs (20 atoms, spin-polarised): from 12 s (8 k-points, light settings) to 40 s (18 k-points) on 4 vCPUs (AMD EPYC), summing to 1.7 min.", "PBEsol+U single point (20 atoms, 60 k-points, spin-polarised): 20 s on 16 vCPUs (AMD EPYC).", "PBEsol+U search for the lowest filling of the orbitals, 2 runs (20 atoms, 4 k-points, spin-polarised, light settings): 11 to 55 s each on 4 vCPUs (AMD EPYC).", "PBEsol+U relaxation (20 atoms, 18 k-points, spin-polarised, 7 steps): 26 s on 16 vCPUs (AMD EPYC).", "PBEsol+U single point with band energies, 2 runs (20 atoms, 60 k-points, spin-polarised): 27 s (bands at 36 k-points) and 30 s (bands at 62 k-points) on 16 vCPUs (AMD EPYC).", "PBEsol+U DFPT permittivity and Born charges with their ground state (20 atoms, 18 k-points, further k-points of its own for the field's response, spin-polarised): 2.1 min on 16 vCPUs (AMD EPYC).", "phono3py and FourPhonon, phonon Boltzmann transport with three-phonon scattering and randomly sampled four-phonon processes, after a fit of force constants to given forces (10 atoms, 990 three-phonon q-points): 6.5 min on 16 vCPUs (AMD EPYC).", "Together these used 707 vCPU-hours."]}}